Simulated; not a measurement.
{"formula": "Ti2Bi", "space_group": "I4/mmm", "property": "electric field gradients and quadrupole couplings", "method": {"name": "r²SCAN", "program": "dft", "known_error": "In our tests on 74 crystals, none a known magnet or with a U, 83 quadrupole couplings lay typically 10% from the measured ones, but small ones can be far off, and in four salts with nearly degenerate d orbitals Fe's Mössbauer splittings were mostly 1.6 to 3 times too large."}, "notes": ["The gradients are for atoms at rest. Vzz is the tensor's principal value of largest size. A coupling is the size of eQVzz/h, for the isotope's tabulated quadrupole moment Q (Stone, IAEA, INDC(NDS)-0833, 2021, and for Bi arXiv:2503.19488). A site's number counts its element's sites in the structure's order. The gradients are calculated with harder PAW data than usual, which can change the gradients at elements other than Bi by about a tenth.", "Spin–orbit coupling is left out, which can move the gradients at and beside Bi. In our tests it moved some heavy elements' by next to nothing, and Bi's in Bi₂Se₃ by over half.", "The gradients are those of the magnetic state, whose order, uneven filling of the orbitals or slight distortion can give a site a gradient or an asymmetry that the structure's symmetry forbids. Where it makes a site's atoms differ, the largest is given. An NQR line leaves out the hyperfine field of that order, which would split it.", "The remaining notes are on the crystal's structure and ground state.", "r²SCAN can give a metal moments that are too large, or that the real one lacks, and can choose the wrong order."], "caution": "Some of these results are doubtful; see the notes after them.", "values": {"sites": {"Ti1": {"Vzz_1e21_V_per_m2": -7.2, "asymmetry": 0.1, "isotope": "49Ti", "quadrupole_coupling_size_MHz": 43.0, "highest_NQR_line_MHz": 9.2}, "Ti2": {"Vzz_1e21_V_per_m2": -1.55, "asymmetry": 0.18, "isotope": "49Ti", "quadrupole_coupling_size_MHz": 9.27, "highest_NQR_line_MHz": 1.98}, "Bi": {"Vzz_1e21_V_per_m2": -14.7, "asymmetry": 0.04, "Vzz_axis": "along c (towards a neighbouring Ti)", "isotope": "209Bi", "quadrupole_coupling_size_MHz": 150, "highest_NQR_line_MHz": 25.0}}}, "structure": {"cell": {"a": 4.326, "c": 13.818}, "sites": [["Ti", "4c", 0, 0.5, 0], ["Ti", "4e", 0, 0, 0.1314], ["Bi", "4e", 0, 0, 0.3507]], "relaxed_in": "r²SCAN", "starting_structure": "a calculated one from the Materials Project"}, "ground_state": {"method": "r²SCAN", "program": "dft", "energy_above_hull_meV_per_atom": 0, "magnetic_order": "antiferromagnetic"}, "notes_on_the_results": {"notes": ["By Löwdin's projections, Bi's p orbital along the axis of Vzz holds 1.35 electrons, and the two across it 1.29 each on average. These counts move charge from anions to cations, so they compare only between sites with like neighbours, and to about 0.03 electron. So small an imbalance says little about the gradient.", "At Ti1 and Ti2, a coarser mesh of k-points may change the gradient by up to a quarter, or by 0.04 × 10²¹ V/m² where it is small.", "The remaining notes are on the crystal's structure and ground state.", "Learned potentials relaxed some other structures of this formula and put them higher, and DFT didn't calculate them, so one may still be lower."]}, "run_times": {"this_property": ["r²SCAN single point with electric field gradients, 2 runs (12 atoms, spin-polarised, 800 eV cutoff): 45 s (420 k-points) and 47 s (864 k-points) on 16 vCPUs (AMD EPYC).", "r²SCAN single point (12 atoms, 420 k-points, spin-polarised): 61 s on 16 vCPUs (Intel Xeon).", "Together these used 41 vCPU-minutes."]}}